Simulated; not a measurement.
{"step": "BCl* → B* + Cl*", "face": "Ni(111)", "about": "Part of a network of reactions for the thermal atomic layer deposition of Ni on itself. The slab was cut from the crystal at rev-vdW-DF2's lattice (a = 3.497 Å), and is 6.1 Å thick, with its lowest 50% of atoms held. It's a magnet in rev-vdW-DF2, with up to 0.7 μB on an atom, and the learned potentials that proposed its structures take no spin. In rev-vdW-DF2's tests of this slab with Cl, CO and an adatom, a finer k-mesh than the energies' moved an energy of adsorption by up to 0.01 eV (0.8%), a wider cell (where the site was the same) by 0.007 eV (0.4%), and more held layers by 0.01 eV (0.6%), where the percentages are of those energies' mean size. r²SCAN+rVV10 makes the clean slab a stronger magnet than rev-vdW-DF2 does (0.81 μB an atom against 0.65), and can stand apart on it: counted from CH₄ and H₂, it puts a C atom 0.48 eV higher, against at most 0.13 on the pure metals without spin.", "method": "Plane-wave PAW DFT in our DFT code. rev-vdW-DF2 made the structures and vibrations, from starts that learned potentials proposed, and r²SCAN+rVV10, optB88-vdW and RPBE are single points on those structures. optB88-vdW is close kin to rev-vdW-DF2, so their agreement shows little, and RPBE has no dispersion, so it binds large fragments too weakly. A star marks what is adsorbed. Each fragment is alone in its cell on a clean face, where a film that grows is crowded and rough. Energies are electronic, with no zero-point energy unless they say so. The slab is Ni64, with its lowest 32 atoms held, in a cell of 0.85 nm² by 22.5 Å, with a dipole correction. Its k-mesh is 2×2 shifted for structures and 3×3 shifted for energies, which are extrapolated from a Gaussian smearing of 0.2 eV. Each energy had a search for lower electronic states. rev-vdW-DF2's also tested for a magnet, and the other methods have spin only where it found one. Wavenumbers are with the slab held still, so by the reduced mass the stretch of a bond to one of its atoms is too low, by up to about half where that atom is much the lighter. Reactants and products are each at their lowest found, and apart, from runs that aren't among those timed here. Atoms count as bonded within 1.22 times the sum of their covalent radii plus 0.1 Å, and hollows of different stacking aren't told apart.", "search": "The learned potential PET-MAD began 18 scans and 40 guesses with the bonds half made, and refined the lowest, which it also tried at 24 other places. Another learned potential climbed from 32 copies of the lowest tops. DFT tried 3 of the lowest paths, and a lower one may exist. Moves between sites and conformers are taken to be faster than the step. One calculator jumped between all these structures, which is the likely cause of any warning on its trajectory's energy.", "known_errors": ["Against 15 barriers of small molecules on Ru, Rh, Ir and NiAl, derived from measurements (three are those of functionals that match molecular beams, one of them RPBE), the mean absolute error was 0.41 eV (46% of the mean size) in rev-vdW-DF2, 0.50 (55%) in r²SCAN+rVV10, 0.35 (39%) in optB88-vdW and 0.16 (18%) in RPBE. On average rev-vdW-DF2 put the 7 from the gas 0.56 eV (77%) too low, the 5 splittings on the surface 0.29 eV (31%) too low and the 3 recombinations 0.28 eV (22%) too high. In rev-vdW-DF2, 29 differences between them of over 0.2 eV (0.87 on average) were 58% off, and 86% had the right sign. So rev-vdW-DF2 missed our pass mark (0.2 eV and 25%, with differences under 50% off and 85% right in sign). RPBE met it. Trends between faces are barely tested. No measured case had a halogen, a precursor or a large ligand, or was on Mo or a silicide.", "A random 162 steps were searched again on PET-MAD alone, about three times as hard and from another seed. In rev-vdW-DF2 its top was over 0.1 eV lower (about 14% of a typical barrier) in 24, and that much higher in 11. Only 10 of the lower ones were converged saddles that lead to the products, and those were at most 0.5 eV lower.", "As a test of the program alone, VASP made r²SCAN+rVV10 single points on the same structures for 1099 steps of smaller fragments without spin. Its barriers differed from our DFT code's by a mean 0.004 eV (0.6% of their mean size), and by at most 0.03."], "outcome": "The top is a saddle that was converged on DFT's forces, with a negative curvature along its mode. DFT relaxations from its two sides gave the structures before and after it. Those could stop at 0.05 eV/Å, so either may be a shelf and no true minimum.", "top_above_the_reactants_eV": {"rev-vdW-DF2": 1.22, "r²SCAN+rVV10": 1.08, "optB88-vdW": 1.27, "RPBE": 1.53, "range": "0.45 eV, 35% of their mean size (0.19 eV without RPBE)"}, "reaction_energy_eV": {"rev-vdW-DF2": 0.47, "r²SCAN+rVV10": 0.2, "optB88-vdW": 0.51, "RPBE": 0.83, "range": "0.63 eV, 125% of their mean size (0.31 eV without RPBE)", "signs": "agree"}, "rates": {"about": "By transition-state theory, at kT/h over the highest in free energy of the top and the two sides, with no tunnelling, diffusion or count of equivalent paths. Where two fragments meet, a constant is per site, and is to be multiplied by both coverages. The adsorbate's atoms vibrate harmonically on a rigid slab, with imaginary modes and those under 50 cm⁻¹ raised to that, which understates the entropy of what is loosely bound.", "°C": [200, 300, 400], "forward": {"rev-vdW-DF2_zero_point_change_to_the_top_eV": -0.02, "rev-vdW-DF2_prefactor_over_the_top_at_300_°C_per_s": "1.9e+12", "log10_rate_constant_per_s": {"rev-vdW-DF2": [-0.5, 1.7, 3.3], "r²SCAN+rVV10": [0.9, 2.9, 4.3], "optB88-vdW": [-1.0, 1.3, 3.0], "RPBE": [-3.8, -1.0, 1.0], "range": [4.7, 3.9, 3.3], "range_without_RPBE": [1.9, 1.6, 1.3]}}, "backward": {"rev-vdW-DF2_zero_point_change_to_the_top_eV": -0.02, "rev-vdW-DF2_prefactor_over_the_top_at_300_°C_per_s": "7.4e+12", "log10_rate_constant_per_s": {"rev-vdW-DF2": [5.0, 6.4, 7.4], "r²SCAN+rVV10": [3.7, 5.3, 6.5], "optB88-vdW": [5.0, 6.4, 7.4], "RPBE": [5.6, 6.9, 7.8], "range": [1.9, 1.6, 1.3], "range_without_RPBE": [1.3, 1.1, 0.9]}}}, "in_rev-vdW-DF2": {"apart": {"BCl*": "B to 3 Ni", "B*": "B to 3 Ni", "Cl*": "Cl to 3 Ni"}, "along_the_path": {"before": {"eV_against_the_top_on_the_structures_mesh": -1.21, "parting_B1–Cl2_Å": 1.73, "bonded": "B to 3 Ni"}, "top": {"eV_against_the_top_on_the_structures_mesh": 0.0, "parting_B1–Cl2_Å": 2.3, "bonded": "B to 3 Ni; Cl to 2 Ni"}, "after": {"eV_against_the_top_on_the_structures_mesh": -0.57, "parting_B1–Cl2_Å": 3.92, "bonded": "B to 3 Ni; Cl to 3 Ni"}}, "at_the_top": {"bonds_to_the_slab_Å": {"B1–Ni(s)": [1.85, 1.87, 1.92], "Cl2–Ni(s)": [2.36, 2.37]}, "own_bonds_Å": {"B1–Cl2": 2.3}, "bader_charge_e": -0.23, "bader_charges_e": {"B1": 0.19, "Cl2": -0.42}, "work_function_eV": {"clean": 5.33, "with_it": 5.33}, "d_band_centre_of_the_bonded_atoms_when_clean_eV": -1.46, "moment_of_the_cell_μB": {"clean": 41.45, "with_it": 40.14}, "largest_move_of_a_slab_atom_Å": 0.11, "wavenumbers_cm-1": "148i 80 187 345 441 522", "structure_Å": "B1 0.00 0.00 1.16; Cl2 2.12 0.08 2.04; Ni(s) -1.27 -0.85 0.07; Ni(s) 1.29 -0.88 0.04; Ni(s) -0.02 1.43 -0.01; Ni(s) 2.50 1.34 0.08"}}, "run_times": ["a search for a fragment's poses with the learned potential PET-MAD (66 atoms): 73 s on 16 vCPUs (AMD EPYC).", "a search for a step's saddles with the learned potential PET-MAD (66 atoms): 319 s on 16 vCPUs (AMD EPYC).", "rev-vdW-DF2 search for a saddle and its ends in our DFT code, with the learned potential PET-MAD choosing the steps (66 atoms): 959 s on 16 vCPUs (AMD EPYC).", "rev-vdW-DF2 relaxation of a slab in our DFT code (64 atoms): 78 s on 16 vCPUs (AMD EPYC).", "rev-vdW-DF2 single point on a slab in our DFT code, with a search for lower electronic states, 3 runs (64 to 66 atoms): 140 to 168 s each on 16 vCPUs (AMD EPYC, Intel Xeon).", "r²SCAN+rVV10 single point on a slab in our DFT code, with a search for lower electronic states, 2 runs (64 to 66 atoms): 550 to 771 s each on 16 vCPUs (Intel Xeon).", "optB88-vdW single point on a slab in our DFT code, with a search for lower electronic states, 2 runs (64 to 66 atoms): 158 to 370 s each on 16 vCPUs (AMD EPYC, Intel Xeon).", "RPBE single point on a slab in our DFT code, with a search for lower electronic states, 2 runs (64 to 66 atoms): 117 to 316 s each on 16 vCPUs (AMD EPYC, Intel Xeon).", "searches for saddles and their ends with a learned potential, and not DFT (66 atoms): 10 s on one shared H100.", "rev-vdW-DF2 force constants of an adsorbate by finite differences in our DFT code (66 atoms): 400 s on 16 vCPUs (AMD EPYC)."]}